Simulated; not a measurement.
{"formula": "TlAlO2", "space_group": "R32", "property": "orbital make-up of the electronic states", "method": {"name": "r²SCAN, with Löwdin's projections of the states", "program": "our DFT code", "known_error": "In our tests on 61 crystals, our DFT code and VASP agreed within 0.05 eV on a centre and 1 point on a share nine times in ten, but another choice of orbitals often changes a share by 10 to 60% of itself, and typically moves a centre by 0.1 eV, or by 0.3 for an early metal's d and 0.7 for a metal's p."}, "notes": ["Our DFT code projects the states on free atoms' orbitals, made orthogonal by Löwdin's method, and our own script averages over energy, so counts and shares are approximate.", "A shell's centre is the mean energy of the middle 80% of its filled states, over all its element's atoms, and its marks are the means around their 10% and 90% points. Its count includes its share of the bonds, so a formally empty shell has one too.", "What a shell has below the lowest energy that is counted, as in the 2s bands of N, O and F, is left out, so its count can be short.", "Energies are from the valence-band top, and states are counted down to −12 eV, or −17 for Tl 6s. A shell may have gaps between its marks, so its centre is a mean and needn't be a level. Weight in a distant band can pull a mark far out, and the centre too.", "The shares of the highest filled and the lowest empty state are means over any states that are degenerate with them. Those within 0.3 eV can differ, since a flatter band nearby can outweigh that state.", "The rest of the states lies in shells that aren't named, such as most elements' outer s, or in no orbital, as between the atoms.", "These states are calculated without spin–orbit coupling, which would split Tl 6p.", "The remaining notes are on the crystal's structure and ground state.", "The gap in r²SCAN is typically 20 to 30% too narrow, by our tests.", "With spin–orbit coupling a gap in r²SCAN is usually too narrow, so it needn't be nearer the real one than the gap without."], "values": {"filled_shells": {"Tl 6s": {"electrons_per_atom": 1.7, "centre_eV": -3.44, "lower_mark_eV": -5.9, "upper_mark_eV": -0.6}, "Tl 6p": {"electrons_per_atom": 0.7, "centre_eV": -3.25, "lower_mark_eV": -5.6, "upper_mark_eV": -1.2}, "Al 3p": {"electrons_per_atom": 0.7, "centre_eV": -4.2, "lower_mark_eV": -5.9, "upper_mark_eV": -2.0}, "O 2p": {"electrons_per_atom": 5.2, "centre_eV": -2.64, "lower_mark_eV": -5.3, "upper_mark_eV": -0.9}}, "shares_within_0.3_eV_of_the_valence_band_top_percent": {"O 2p": 54, "Tl 6s": 40, "Tl 6p": 2, "Al 3p": 1, "the rest": 4}, "shares_within_0.3_eV_of_the_conduction_band_bottom_percent": {"Tl 6p": 73, "O 2p": 11, "Al 3p": 3, "Tl 6s": 2, "the rest": 11}, "shares_of_the_highest_filled_state_percent": {"O 2p": 55, "Tl 6s": 39, "Al 3p": 1, "the rest": 5}, "shares_of_the_lowest_empty_state_percent": {"Tl 6p": 75, "O 2p": 10, "Al 3p": 3, "Tl 6s": 1, "the rest": 11}}, "structure": {"cell": {"a": 5.416, "c": 14.033}, "sites": [["Tl", "6c", 0, 0, 0.3765], ["Al", "6c", 0, 0, 0.1252], ["O", "3a", 0, 0, 0], ["O", "9e", 0.6084, 0, 0.5]], "relaxed_in": "r²SCAN", "starting_structure": "a calculated one from the Alexandria database"}, "ground_state": {"method": "r²SCAN", "program": "our DFT code", "energy_above_hull_meV_per_atom": 0, "magnetic_order": "none"}, "run_times": {"this_property": ["Our DFT code, r²SCAN single point with density of states (8 atoms, 6×6×6 k-mesh, 13×13×13 k-mesh for the density of states): 14 s on 16 vCPUs (Intel Xeon)."]}}